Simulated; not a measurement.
{"formula": "Ca2Au2InAl3", "space_group": "Cm", "property": "surface energy and work function", "of": {"face": "(1 0 0)", "terminations": ["Ca, with In at 0.57 Å beneath it as cut", "Ca, with Al at 0.68 Å beneath it as cut"]}, "method": {"name": "r²SCAN on a slab", "program": "dft", "known_error": "In our r²SCAN tests, work functions were 0.2 eV too low on average and up to 0.7 (37 faces of 16 crystals), and five elements' mean surface energies within 21% of measurement; compounds' are untested."}, "notes": ["The surface stress is rough: in our test on one face of a metal, it went from 0.8 to 1.9 N/m with the mesh and the thickness.", "The cut breaks 18.9 Ca–Al (3.38 to 3.54 Å), 6.3 Ca–Au (2.94 to 3.06 Å), 6.3 Ca–In (3.37 Å), 3.2 Al–Al (3.05 Å), 3.2 Ca–Ca (3.82 Å) and 3.2 In–Al (3.03 Å) bonds per nm², for the two new faces together.", "The slab's two sides differ, so its energy and stress are their means, and any pair of numbers is in the order of the terminations.", "The slab is bare and stoichiometric. A learned potential (PET-OMat) chose its cut and starting positions, from which r²SCAN relaxed it, with its middle held. A reconstruction may have been missed, and no other thickness was tried.", "The values leave out spin–orbit coupling."], "values": {"mean_surface_energy_J_per_m2": 0.88, "work_function_eV": [2.98, 2.82], "mean_tensile_surface_stress_averaged_over_directions_N_per_m": 0.6, "outer_atoms_move_out_from_slab_middle_A": [{"Ca": 0.03}, {"Ca": -0.04}]}, "structure": {"cell": {"a": 10.521, "b": 4.41, "c": 7.193, "beta": 90.42}, "sites": [["Ca", "2a", 0, 0, 0], ["Ca", "2a", 0.1455, 0, 0.515], ["Au", "2a", 0.2794, 0, 0.004], ["Au", "2a", 0.8548, 0, 0.5289], ["In", "2a", 0.4459, 0, 0.3125], ["Al", "2a", 0.4298, 0, 0.709], ["Al", "2a", 0.71, 0, 0.8217], ["Al", "2a", 0.7238, 0, 0.2065]], "relaxed_in": "r²SCAN", "starting_structure": "a calculated one from the Open Quantum Materials Database", "slab": {"atoms": 24, "thickness_A": 15.8, "surface_cell": {"a": 4.41, "b": 7.19, "gamma": 90.0}}}, "ground_state": {"method": "r²SCAN", "program": "dft", "energy_above_hull_meV_per_atom": 33, "magnetic_order": "none"}, "run_times": {"this_property": ["The learned potential PET-OMat, first guess at the structure, which DFT may not use (8 atoms): 8 s on 4 vCPUs (AMD EPYC).", "The learned potential PET-OMat, screening and relaxations of candidate slabs, 3 runs (at most 112 atoms): from 23 s (1 face) to 3.1 min (14 faces) on 16 vCPUs, summing to 4.0 min.", "r²SCAN relaxation in a fixed cell, 4 runs (cell with vacuum): from 27 s (16 atoms, 81 k-points, 5 steps) to 1.9 min (40 atoms, 24 k-points, 5 steps) on 16 vCPUs, summing to 3.8 min.", "r²SCAN single point, 8 runs: from 16 s (8 atoms, 1,440 k-points) to 2.8 min (40 atoms, 48 k-points, cell with vacuum) on 16 vCPUs, summing to 7.0 min.", "Together these used 3.9 vCPU-hours.", "These runs were for 4 cuts of its faces together."]}}